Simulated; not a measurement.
{"formula": "Tm2MgSe4", "space_group": "Fd-3m", "property": "dielectric response", "method": {"name": "r²SCAN perturbation theory for the field, and r²SCAN+rVV10 finite displacements for the vibrations, at 0 K", "program": "our DFT code", "known_error": "In our tests against measurements, in r²SCAN, electronic permittivities of main-group and closed-shell compounds were typically 4% too high (65 crystals), and static ones under 20 were 4% off (85, mostly measured at room temperature), but no tested crystal had 4f in the core without being an oxide."}, "notes": ["The indices and the reflectance, at normal incidence, hold well below the gap and above the vibrations, and the polarisability is by Clausius and Mossotti's relation.", "Tensors have x along a and y in the plane of a and b, and a Born tensor is that of the atom at its site's listed position, with a row for each direction of the field.", "The listed frequencies are harmonic, at Γ and transverse, with each degenerate set given once. Stability away from Γ wasn't calculated.", "The remaining notes are on the crystal's structure and ground state.", "Tm is calculated as trivalent, with its 4f electrons held in the core, so their moment and levels are left out. Its PAW file is pslibrary's, regenerated with an added f projector that was set by agreement with VASP.", "Tm's empty 4f level may really lie below the conduction band, and narrow the gap.", "The gap in r²SCAN+rVV10 is typically 20 to 30% too narrow, by our tests."], "caution": "The crystal's structure or ground state is in some doubt; see the notes after the results.", "structure": {"origin_choice": 2, "cell": {"a": 11.449}, "sites": [["Tm", "16c", 0, 0, 0], ["Mg", "8b", 0.375, 0.375, 0.375], ["Se", "32e", 0.2449, 0.2449, 0.2449]], "relaxed_in": "r²SCAN+rVV10", "starting_structure": "a calculated one from the Materials Project"}, "values": {"static_permittivity": 12.1, "electronic_permittivity": 5.62, "ionic_permittivity": 6.51, "refractive_index": 2.37, "principal_refractive_indices": [2.37, 2.37, 2.37], "birefringence": 0.0, "reflectance_below_the_gap": 0.165, "electronic_polarisability_Å3_per_formula_unit": 27.1, "static_permittivity_tensor": [[12.1, 0, 0], [0, 12.1, 0], [0, 0, 12.1]], "electronic_permittivity_tensor": [[5.62, 0, 0], [0, 5.62, 0], [0, 0, 5.62]], "born_charges_e": [{"site": "Tm", "mean": 3.52, "tensor": [[3.52, 0.64, 0.64], [0.64, 3.52, 0.64], [0.64, 0.64, 3.52]]}, {"site": "Mg", "mean": 2.42}, {"site": "Se", "mean": -2.37, "tensor": [[-2.37, -0.08, -0.08], [-0.08, -2.37, -0.08], [-0.08, -0.08, -2.37]]}], "infrared_active_frequencies_cm-1": [75, 133, 184, 256], "permittivity_that_each_adds": [0.07, 4.93, 0.23, 1.28], "other_optical_frequencies_cm-1": [44, 73, 125, 128, 132, 141, 146, 158, 163, 207, 209, 265], "highest_polar_longitudinal_frequency_cm-1": 293}, "ground_state": {"method": "r²SCAN+rVV10", "program": "our DFT code", "energy_above_hull_meV_per_atom": 1, "magnetic_order_without_4f_moments": "none"}, "notes_on_the_results": {"notes": ["Of the 6.51 that the ions add to the mean permittivity, 4.93 comes from the vibration at 133 cm⁻¹ (kinetic energy 55% Se and 45% Tm) and 1.28 from that at 256 cm⁻¹ (82% Mg and 18% Se). The polar vibrations' mean frequency, weighted by what each adds and taken over inverse squares, is 145 cm⁻¹.", "The lowest optical vibration's kinetic energy is 68% Tm and 32% Se, and the highest one's 78% Mg and 22% Se.", "The structure's symmetry forbids piezoelectricity.", "The remaining notes are on the crystal's structure and ground state.", "Learned potentials relaxed some other structures of this formula and put them higher, and DFT didn't calculate them, so one may still be lower."]}, "run_times": {"this_property": ["Our DFT code, r²SCAN+rVV10 finite-difference Γ-point phonons with their ground state (14 atoms, 4×4×4 k-mesh): 68 s on 16 vCPUs (AMD EPYC).", "Our DFT code, r²SCAN DFPT permittivity and Born charges with their ground state (14 atoms, 4×4×4 k-mesh, 6×6×6 k-mesh for the field's response in a reduced basis): 3.2 min on 16 vCPUs (AMD EPYC).", "Together these used 69 vCPU-minutes."]}}